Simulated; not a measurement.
{"formula": "Ca2Pd3AuIn2", "space_group": "P3m1", "property": "core-level shift in X-ray photoemission", "of": {"line": "Au 4f", "reference": "gold, in space group 225"}, "method": {"name": "r²SCAN without spin–orbit coupling, with a core electron lifted to the Fermi level on one atom in a supercell of 32 atoms, and the valence electrons relaxed (ΔSCF). Our own script subtracts the reference crystal's result", "program": "VASP 6.6.1", "known_error": "In our tests on 43 lines of metals it missed the measured shifts by 0.3 eV on average, and Pd's and Pt's in intermetallics were about 0.6 too high."}, "notes": ["A positive shift is a higher binding energy than the reference's. The initial-state part is from the level's depth in the ground state, and the screening part is positive where the hole is screened less well than in the reference. Satellites, vibrations and surfaces are left out.", "The level's depth is from the crystal's own cell, and the screening part from two runs of the supercell with the same settings, with the hole and without. There the hole's atom is a species of its own, and the others may have softer PAW files.", "The reference was calculated at its measured structure."], "structure": {"cell": {"a": 4.62, "c": 9.059}, "sites": [["Ca", "1a", 0, 0, 0], ["Ca", "1b", "1/3", "2/3", 0.4947], ["Pd", "1a", 0, 0, 0.3274], ["Pd", "1a", 0, 0, 0.6617], ["Pd", "1b", "1/3", "2/3", 0.1679], ["Au", "1b", "1/3", "2/3", 0.8384], ["In", "1c", "2/3", "1/3", 0.2492], ["In", "1c", "2/3", "1/3", 0.7321]], "relaxed_in": "r²SCAN", "starting_structure": "a calculated one from the Open Quantum Materials Database"}, "values": {"binding_energy_from_the_fermi_level_eV": 84.53, "binding_energy_shift_eV": 0.53, "initial_state_part_eV": 0.45, "screening_part_eV": 0.07, "counted_from": "the Fermi level", "reference_counted_from": "the Fermi level"}, "ground_state": {"method": "r²SCAN", "program": "our DFT code", "energy_above_hull_meV_per_atom": 35, "magnetic_order": "none"}, "run_times": {"this_property": ["VASP, r²SCAN ground state with its core levels, 2 runs: 14 s (1 atom, 23×23×23 k-mesh) and 2.7 min (8 atoms, 576 k-points) on 16 vCPUs (AMD EPYC).", "VASP, r²SCAN ΔSCF core-level binding energy from a ground state and a core-hole run, 2 runs: 2.1 min (27 atoms, 4×4×4 k-mesh) and 7.8 min (32 atoms, 48 k-points) on 16 vCPUs (AMD EPYC).", "Together these used 3.4 vCPU-hours.", "Its runs, timed or not, include those on its reference."]}}